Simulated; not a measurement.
{"formula": "C17H15N3OS", "space_group": "P-1", "property": "band gap", "method": {"name": "HSE06, without phonons or spin–orbit coupling, but for the values that name the coupling", "program": "dft", "known_error": ""}, "notes": ["HSE06's band edges were sought on its k-mesh, at points where the ground state's bands lie at or near their edges, and where its own levels pointed to a narrower gap. So a place that symmetry doesn't fix is usually taken from those bands, and is only rough.", "Coordinates of k are in the reciprocal axes of the conventional cell."], "structure": {"cell": {"a": 7.392, "b": 8.185, "c": 12.571, "alpha": 86.15, "beta": 84.4, "gamma": 64.02}, "sites": [["C", "2i", -0.0002, 0.1432, 0.1268], ["C", "2i", 0.0099, 0.2794, 0.0469], ["C", "2i", 0.0852, 0.9556, 0.7247], ["C", "2i", 0.1384, 0.1134, 0.5615], ["C", "2i", 0.1783, 0.9499, 0.6181], ["C", "2i", 0.2161, 0.1155, 0.4572], ["C", "2i", 0.2784, 0.3341, 0.7446], ["C", "2i", 0.3001, 0.2806, 0.2776], ["C", "2i", 0.3069, 0.4292, 0.2201], ["C", "2i", 0.3036, 0.7875, 0.5681], ["C", "2i", 0.3382, 0.9524, 0.404], ["C", "2i", 0.3824, 0.7895, 0.4636], ["C", "2i", 0.4126, 0.1029, 0.2407], ["C", "2i", 0.4245, 0.4063, 0.1241], ["C", "2i", 0.4641, 0.7677, 0.9142], ["C", "2i", 0.4696, 0.9167, 0.8563], ["C", "2i", 0.4974, 0.777, 0.2428], ["H", "2i", 0.0389, 0.2408, 0.5987], ["H", "2i", 0.0694, 0.215, 0.9703], ["H", "2i", 0.1061, 0.3382, 0.0716], ["H", "2i", 0.1405, 0.6109, 0.9622], ["H", "2i", 0.19, 0.2615, 0.7758], ["H", "2i", 0.2149, 0.5653, 0.2493], ["H", "2i", 0.2239, 0.4613, 0.7867], ["H", "2i", 0.2485, 0.369, 0.6608], ["H", "2i", 0.3393, 0.6591, 0.6109], ["H", "2i", 0.3667, 0.793, 0.9876], ["H", "2i", 0.379, 0.0503, 0.8879], ["H", "2i", 0.4278, 0.5246, 0.0814], ["H", "2i", 0.4125, 0.7015, 0.2736], ["H", "2i", 0.4803, 0.6607, 0.4281], ["H", "2i", 0.4668, 0.8061, 0.1588], ["O", "2i", 0.1085, 0.7986, 0.7782], ["N", "2i", 0.0283, 0.9025, 0.2189], ["N", "2i", 0.0832, 0.9677, 0.1222], ["N", "2i", 0.4064, 0.9511, 0.2966], ["S", "2i", 0.1345, 0.3294, 0.3929]], "relaxed_in": "r²SCAN+rVV10", "starting_structure": "a measured one from the Crystallography Open Database"}, "values": {"band_gap_eV": 2.74, "gap_type": "indirect", "valence_top_at": "Γ", "conduction_bottom_at": "zone-boundary point k = (0.5, 0, 0.5)", "least_direct_gap_eV": 2.8, "least_direct_gap_at": "near k = (0.41, 0.47, 0)", "band_gap_with_spin_orbit_eV": 2.74}, "ground_state": {"method": "r²SCAN+rVV10", "program": "dft", "energy_above_hull_meV_per_atom": 220, "band_gap_eV": 2.09, "magnetic_order": "none"}, "notes_on_the_results": {"notes": ["Spin–orbit coupling doesn't change the gap in r²SCAN on this structure, and so is taken not to change HSE06's.", "The remaining notes are on the crystal's structure and ground state.", "Its volume ends 7% smaller than in the measured structure from which it began. The calculation leaves out thermal and zero-point expansion."]}, "run_times": {"this_property": ["HSE06 single point with band energies (74 atoms, 18 k-points, bands at 7 k-points): 2.1 min on 32 vCPUs (Intel Xeon).", "r²SCAN single point, 2 runs (74 atoms): 9 s (18 k-points) and 37 s (75 k-points) on 16 vCPUs (Intel Xeon).", "r²SCAN single point with band energies, 3 runs (74 atoms, 18 k-points): from 21 s (bands at 15 k-points) to 71 s (bands at 37 k-points) on 16 vCPUs (Intel Xeon), summing to 1.9 min.", "r²SCAN+SOC single point with band energies (74 atoms, 18 k-points, with a search for the band edges over many further k-points): 53 s on 16 vCPUs (Intel Xeon).", "Together these used 2.1 vCPU-hours.", "Of these, the runs added for a study of the band edges with spin–orbit coupling (methods run: r²SCAN, r²SCAN+SOC) used 57 vCPU-minutes.", "A calculation may also rest on runs that weren't added for it."]}}